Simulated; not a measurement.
{"formula": "Ag2CdPdF6", "space_group": "C2/m", "property": "electric field gradients and quadrupole couplings", "method": {"name": "r²SCAN", "program": "dft", "known_error": "In our tests on 74 crystals, 83 quadrupole couplings of various elements lay typically 10% from the measured ones, and within 25% four times in five, though small ones can be far off."}, "notes": ["The gradients are for atoms at rest. Vzz is the tensor's principal value of largest size. A site's number counts its element's sites in the structure's order.", "The remaining notes are on the crystal's structure and ground state.", "r²SCAN puts Cu's and Ag's filled d levels too high, so such a compound's gap is typically 1 to 2 eV too narrow, and can close."], "structure": {"cell": {"a": 11.13, "b": 6.074, "c": 4.35, "beta": 101.41}, "sites": [["Ag", "4i", 0.2782, 0, 0.7916], ["Cd", "2a", 0, 0, 0], ["Pd", "2d", 0, 0.5, 0.5], ["F", "4i", 0.1824, 0, 0.2808], ["F", "8j", 0.0902, 0.2756, 0.7787]], "relaxed_in": "r²SCAN", "starting_structure": "a calculated one from the Alexandria database"}, "values": {"sites": {"Ag": {"Vzz_1e21_V_per_m2": -7.91, "asymmetry": 0.14, "Vzz_axis": "towards a neighbouring F"}, "Cd": {"Vzz_1e21_V_per_m2": -10.9, "asymmetry": 0.71}, "Pd": {"Vzz_1e21_V_per_m2": null}, "F1": {"Vzz_1e21_V_per_m2": 7.53, "asymmetry": 0.48}, "F2": {"Vzz_1e21_V_per_m2": 13.4, "asymmetry": 0.27}}}, "ground_state": {"method": "r²SCAN", "program": "dft", "energy_above_hull_meV_per_atom": 51, "magnetic_order": "none"}, "notes_on_the_results": {"notes": ["In 10²¹ V/m², Vzz comes out as −22.6 (asymmetry 0.03) at Pd. That isn't given as a value, since it's what is left of large parts that cancel, on which our codes have disagreed.", "By Löwdin's projections, Ag's d orbitals hold 9.94 electrons, and dxy + dx²−y² − (dxz + dyz)/2 − dz² is +0.02, with z along the axis of Vzz. These counts move charge from anions to cations, so they compare only between sites with like neighbours, and to about 0.03 electron. A positive imbalance makes Vzz more positive, but uneven p orbitals, which aren't counted, often outweigh it."]}, "run_times": {"this_property": ["r²SCAN single point with electric field gradients (10 atoms, 270 k-points): 25 s on 4 vCPUs (Intel Xeon).", "r²SCAN single point (10 atoms, 270 k-points): 34 s on 4 vCPUs (Intel Xeon).", "Together these used 3.9 vCPU-minutes."]}}